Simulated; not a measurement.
{"formula": "CoGa2TiO6", "space_group": "R3", "property": "relaxed structure and formation energy", "method": {"name": "r²SCAN+U (U = 2.3 eV on Co and 1.4 eV on Ti)", "program": "our DFT code", "known_error": "On oxides and halides with a U in our tests, it missed measured formation enthalpies by 0.03 eV per atom and volumes by 1% on average. Its competing phases and elements may have used any of our builds. Put on one zero, their energies agreed within 0.13 meV per atom in nine of ten, but about one magnetic run in fifty ended in another state."}, "notes": ["A learned potential took the relaxation's first steps, and DFT finished it. No distortion of lower symmetry was looked for, except any that an order of spins or orbitals brings, so the crystal may be unstable against one.", "The hull is built from a list of measured and predicted phases of these elements, in the same method. Most of those were relaxed by a learned potential and then loosely by DFT, which in a few left the potential's cell as it was.", "The energies of the metals with a U, and of O₂, F₂ and Cl₂, each have a shift that is fitted to measured formation enthalpies.", "A label such as Ga1 counts that element's sites, in the structure's order.", "The formation energy is relative to Co's fitted energy, α-Ga, Ti's fitted energy and O₂'s fitted energy.", "Our list of phases has no other structure of this formula, so none was compared.", "Its gap is called direct or indirect in the zone of the magnetic cell, which is twice as large as the crystal's primitive cell and folds its bands.", "In our tests on oxides, the gap in r²SCAN with a U missed measured ones by 0.5 eV on average, and was about as often too wide as too narrow.", "r²SCAN+U can choose the wrong magnetic order, or give one to a crystal that really has none."], "caution": "Some of these results are doubtful; see the notes after them.", "structure": {"cell": {"a": 5.047, "c": 13.611}, "sites": [["Co", "3a", 0, 0, 0], ["Ga", "3a", 0, 0, 0.2161], ["Ga", "3a", 0, 0, 0.7122], ["Ti", "3a", 0, 0, 0.5042], ["O", "9b", -0.0004, 0.3151, 0.1124], ["O", "9b", 0.049, 0.6857, 0.2751]], "relaxed_in": "r²SCAN+U (U = 2.3 eV on Co and 1.4 eV on Ti)", "before_relaxation": {"source": "a calculated one from the Alexandria database", "space_group": "R3", "cell": {"a": 5.098, "c": 13.788}, "sites": [["Co", "3a", 0, 0, 0], ["Ga", "3a", 0, 0, 0.2168], ["Ga", "3a", 0, 0, 0.7097], ["Ti", "3a", 0, 0, 0.5013], ["O", "9b", 0.0029, 0.3173, 0.11], ["O", "9b", 0.0459, 0.6808, 0.2729]]}}, "values": {"formation_energy_eV_per_atom": -2.297, "energy_above_hull_meV_per_atom": 63, "band_gap_eV": 2.92, "gap_is_direct": false, "least_direct_gap_eV": 2.96, "density_g_per_cm3": 5.68, "volume_Å3_per_atom": 10.01, "magnetic_order": "antiferromagnetic", "kind_of_order_is_decided_in_this_method": true, "net_moment_μB_per_formula_unit": 0.0, "dimensions_of_bonding": 3, "is_polar": true, "nearest_neighbours_Å": {"Ga–O": 1.9, "Ti–O": 1.91, "Co–O": 2.02}, "neighbours": {"Co": "6 O (3 at 2.02 and 3 at 2.21 Å) [CoO₆ octahedron, angles 77 to 106°]", "Ga1": "6 O (3 at 1.90 and 3 at 2.13 Å)", "Ga2": "6 O (3 at 1.95 and 3 at 2.05 Å) [GaO₆ octahedron, angles 78 to 100°]", "Ti": "6 O (3 at 1.91 and 3 at 2.05 Å) [TiO₆ octahedron, angles 78 to 104°]", "O1": "1 Ti at 1.91 Å, 2 Ga at 1.95 and 2.13 Å and 1 Co at 2.21 Å", "O2": "2 Ga at 1.90 and 2.05 Å, 1 Co at 2.02 Å and 1 Ti at 2.05 Å"}, "shortest_distances_of_other_pairs_Å": {"Ga–Ti": 2.83, "Co–Ga": 2.94, "Co–Ti": 3.66, "Ga–Ga": 3.66}, "lowest_mixture_of_other_formulas": [{"formula": "CoGa2O4", "space_group": "Fd-3m", "share_of_atoms": 0.7, "formation_energy_eV_per_atom": -1.956, "structure_is_from": "the Materials Project"}, {"formula": "TiO2", "space_group": "I4_1/amd", "share_of_atoms": 0.3, "formation_energy_eV_per_atom": -3.301, "structure_is_from": "the Materials Project"}], "energy_above_that_mixture_meV_per_atom": 63}, "repeats": [{"of": "relaxation and ground state", "report": ["VASP relaxed CoGa₂TiO₆ again in r²SCAN+U, from our DFT code's structure and magnetic order, with VASP's own PAW files. Our DFT code's values are in brackets.", "It has space group R3, with a = 5.050 Å (5.047 Å), c = 13.631 Å (13.611 Å), and no atom shifted by more than 0.017 Å within the cell.", "Formation energy: −2.280 eV per atom (−2.297).", "Volume: 10.03 Å³ per atom (10.01).", "Gap: 2.64 eV (2.92).", "Largest site moment: 2.59 μB (2.57).", "VASP's U acts within its atomic spheres, on other orbitals than our DFT code's, so the codes differ more than they would without a U. VASP's fitted energies for Co, Ti and O were matched to our DFT code's results, so the formation energies agree partly by construction.", "The repeat ended in the magnetic order that it was started in.", "VASP can't search for the lowest filling of the d orbitals, so it was started from the one that our DFT code found, and kept that. Started from free atoms instead, it finds the same filling."], "run_times": {"this_calculation": ["The learned potential PET-OMat, finite-difference Hessian to precondition DFT's relaxation (20 atoms): 10 s on 4 vCPUs (AMD EPYC)."]}}], "notes_on_the_results": {"notes": ["Through its 6 O, Co shares a face with 1 Ga, edges with 3 Ga, and corners with 3 Ga and 6 Ti. Through its 6 O, Ga1 shares a face with 1 Co, edges with 3 Ti, and corners with 3 Co and 6 Ga (Ga–O–Ga 132 to 136°). Through its 6 O, Ga2 shares a face with 1 Ti, edges with 3 Co, and corners with 6 Ga (Ga–O–Ga 132 to 136°) and 3 Ti. Through its 6 O, Ti shares a face with 1 Ga, edges with 3 Ga, and corners with 6 Co and 3 Ga.", "The TiO₂ in the mixture lies 8 meV per atom below its usual form, which is in space group P4_2/mnm (COD 9001681).", "Occupations of the d shells' natural orbitals, out of 1 for each spin, with U = 2.3 eV on Co and 1.4 eV on Ti: Co, majority 1.00 × 3, 0.99 × 2 and minority 0.99 × 2, 0.12 × 2, 0.04; Ti, majority 0.30 × 2, 0.16, 0.15 × 2 and minority 0.30 × 2, 0.15 × 3.", "The electrons with a U may settle in several states, and this is the lowest that a search found in this cell."]}, "run_times": {"relaxation_and_ground_state": ["The learned potential PET-OMat, first guess at the structure, which DFT may not use (10 atoms): 11 s on 4 vCPUs (AMD EPYC).", "Our DFT code, r²SCAN+U single point, 10 runs: from 8 s (10 atoms, 98 k-points, light settings) to 19 s (20 atoms, 49 k-points, spin-polarised, light settings) on 4 vCPUs (AMD EPYC), summing to 2.1 min.", "Our DFT code, r²SCAN+U single point, 5 runs (spin-polarised): from 11 s (10 atoms, 432 k-points) to 17 s (20 atoms, 256 k-points) on 16 vCPUs (AMD EPYC), summing to 68 s.", "Our DFT code, r²SCAN+U search for the lowest filling of the orbitals, 2 runs (spin-polarised, light settings): 11 s (20 atoms, 16 k-points) and 34 s (10 atoms, 3×3×3 k-mesh) on 4 vCPUs (AMD EPYC).", "Our DFT code, r²SCAN+U relaxation (10 atoms, 98 k-points, spin-polarised, 6 steps): 13 s on 16 vCPUs (AMD EPYC).", "Our DFT code, r²SCAN+U single point with band energies, 2 runs (20 atoms, 256 k-points, spin-polarised): 20 s (bands at 29 k-points) and 29 s (bands at 46 k-points) on 16 vCPUs (AMD EPYC).", "Together these used 47 vCPU-minutes."]}}